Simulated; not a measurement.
{"formula": "Pb5Ti5O14", "space_group": "P1", "property": "point defect", "of": {"defect": "Cl on O's site", "site": ["O", "1a", 0.4219, 0.7766, 0.8882]}, "method": {"name": "DD-RSH-CAM supercell at one k-point, with the atoms held where r²SCAN left them after a search in PBEsol, and corrected for its size", "program": "Our DFT code for the hybrid's energies, with VASP 6.6.1 for the search and the defect's orbitals, our DFT code for the band gap and the permittivities, and pydefect 0.10.1 for the correction", "known_error": "Seventeen donors' levels were 0.19 eV from measured ones on average, but the six deeper than 0.1 eV were 0.4 off and the worst 1.7. Those checks against measurement, and any on this hybrid's levels in the notes, took its energies from VASP, and weren't repeated with our DFT code's, which are used here."}, "notes": ["Only the nearest neighbours are listed, so longer bonds may be left out."], "caution": "Some of these results are doubtful; see the notes after them.", "structure": {"cell": {"a": 6.003, "b": 7.093, "c": 8.505, "alpha": 77.42, "beta": 72.6, "gamma": 82.58}, "sites": [["Pb", "1a", 0, 0, 0], ["Pb", "1a", 0.1799, 0.8269, 0.6375], ["Pb", "1a", 0.4112, 0.6271, 0.2199], ["Pb", "1a", 0.6113, 0.429, 0.8156], ["Pb", "1a", 0.8039, 0.2216, 0.4088], ["Ti", "1a", 0.0509, 0.5223, 0.0145], ["Ti", "1a", 0.226, 0.3504, 0.602], ["Ti", "1a", 0.4351, 0.1352, 0.2098], ["Ti", "1a", 0.6155, 0.9598, 0.7982], ["Ti", "1a", 0.8335, 0.7419, 0.4054], ["O", "1a", -0.0089, 0.2037, 0.6751], ["O", "1a", -0.0026, 0.6831, 0.1817], ["O", "1a", 0.0916, 0.5857, 0.4852], ["O", "1a", 0.1903, 0.4918, 0.7851], ["O", "1a", 0.2039, 0.9879, 0.285], ["O", "1a", 0.3009, 0.3761, 0.0868], ["O", "1a", 0.3989, 0.2881, 0.3832], ["O", "1a", 0.4219, 0.7766, 0.8882], ["O", "1a", 0.4803, 0.1863, 0.6861], ["O", "1a", 0.6016, 0.0802, 0.9836], ["O", "1a", 0.6103, 0.5847, 0.4809], ["O", "1a", 0.6917, 0.9776, 0.2868], ["O", "1a", 0.7962, 0.8851, 0.5879], ["O", "1a", 0.7973, 0.3976, 0.0805]], "relaxed_in": "r²SCAN", "starting_structure": "a calculated one from the Alexandria database"}, "values": {"host_band_gap_eV": 1.86, "stable_charges": [1, 0], "further_charges_may_be_stable": true, "transition_levels": [{"charges": "+1/0", "above_valence_band_eV": 0.59, "below_conduction_band_eV": 1.27}]}, "ground_state": {"method": "r²SCAN", "program": "our DFT code", "energy_above_hull_meV_per_atom": 104, "magnetic_order": "none"}, "notes_on_the_results": {"notes": ["Charges from +1 to −1 were calculated, in a supercell of 72 atoms whose images lie 9.8 Å apart. There, at one mean-value k-point, away from Γ, VASP relaxed twelve defect structures with PBEsol, and then, with r²SCAN, the best at each charge that the defect held. A relaxation stops, often at its first step in the second functional, once it is predicted to gain under 4 meV more in the first or 8 meV in the second, and that gain is counted. One that runs out of steps may have up to 50 meV left. The size correction (after Kumagai and Oba) uses a static permittivity of 18 to 66 by axis. Of three sites it is on the one that is lowest at a charge of +1, by 1.02 and 1.08 eV in PBEsol. Its other charges were started only there, and on another site its levels may differ. Of the 14 sites that O has, only three were calculated.", "VASP then ran DD-RSH-CAM on two of the defect's structures and on the perfect cell, with the atoms held. Those are the states that were stable in r²SCAN or might become so, and the hybrid hasn't tested any other charge. The valence-band top is the perfect cell's highest level, moved by r²SCAN's step from its k-point to the true top, and the gap of 1.9 eV is DD-RSH-CAM's by our DFT code. These values leave out spin–orbit coupling, which widens the ground state's gap by 0.06 eV. DD-RSH-CAM's share of exact exchange falls from 100% at short range to 14% at long range, which is the inverse of the crystal's electronic permittivity, and is half way between at 0.4 Å. Where a band edge is made of d levels whose shell isn't full, DD-RSH-CAM's gap can be far too wide: by 1 to 3 eV in the monoxides from MnO to NiO (Liu et al., 2020, J. Phys.: Condens. Matter 32, 015502). In our tests it is 0.7 eV too wide in TiO₂, whose shell is empty, and in LiCoO₂, whose cobalt has no moment, it is 6.5 eV where HSE06 gives 4.2. Our DFT code then ran each of VASP's DD-RSH-CAM supercells again, with its own PAW files, starting from VASP's spins, and sought no other spin. The hybrid's energies and forces, the potentials for its size corrections and the perfect cell's levels are all our DFT code's. VASP's runs give only the shapes and heights of the defect's orbitals, which decide whether a state counts, and the atoms' shares of the spin.", "As the Fermi level rises through the gap, the defect's charge goes from +1 to 0. (+1/0) lies 0.59 eV above the valence-band top and 1.27 eV below the conduction-band bottom. No negative state was found to be stable in the gap (but no starting structure put a second electron into the first one's distortion).", "Counting from the valence-band top, the study from r²SCAN's energies, in HSE06's gap of 1.4 eV, has (+1/0) at 1.03 eV. That puts (+1/0) 0.35 eV below HSE06's conduction-band bottom. That study's energy at a charge of 0 isn't plain r²SCAN's, whose self-interaction tends to spread a carrier. The trapped electron's energy is taken from its orbital, as calculated in the same structure without that carrier. That study's figures are by VASP.", "At a charge of +1, it has 1 Ti at 2.38 Å and 1 Pb at 2.88 Å, where O had 1 Ti at 1.75 Å and 1 Pb at 2.70 Å, and one Ti atom has moved 0.7 Å away from the defect's site. At a charge of 0, with one unpaired electron and 82% of the atoms' spin on one Ti, it has 1 Ti at 2.41 Å and 2 Pb at 2.88 to 2.92 Å, where O had 1 Ti at 1.75 Å and 2 Pb at 2.70 to 2.77 Å, and one Ti atom has moved 0.7 Å away from the defect's site.", "At a charge of 0, DD-RSH-CAM leaves a force of 1.7 eV/Å, net of any in the perfect cell, on an atom, so that state might gain up to some tenths of an eV by relaxing. With self-interaction taken out, the study in r²SCAN traps an electron 0.35 eV from the conduction-band bottom, at a charge of 0. Methods can differ by half an eV or more on such a carrier, even on one structure.", "At a charge of −1 the extra electrons spread widely from each of the search's usual starting structures that settled in PBEsol, whose conduction band lies too low. So three distorted starting structures were relaxed again at a k-point where that band lies 0.14 eV higher. None gave a settled structure with those electrons localised in the gap. A DX centre isn't ruled out.", "The remaining notes are on the crystal's structure and ground state.", "At its size, the gap in r²SCAN is typically 20 to 40% too narrow, by our tests, and can be under half the real one."]}, "run_times": {"this_property": ["Our DFT code, r²SCAN DFPT permittivity and Born charges with their ground state (24 atoms, 75 k-points, further k-points of its own for the field's response): 85 s on 16 vCPUs (AMD EPYC).", "Our DFT code, RPA@r²SCAN dielectric matrix at one q-point with its ground state (24 atoms, 2 k-points, 1,403 empty bands, 150 eV screening cutoff): 44 s on 16 vCPUs (AMD EPYC).", "Our DFT code, DD-RSH-CAM single point (24 atoms, 48 k-points): 5.4 min on 32 vCPUs (AMD EPYC).", "Our DFT code, DD-RSH-CAM's screened stand-in single point with band energies (24 atoms, 48 k-points, bands at 6 k-points): 8.8 min on 32 vCPUs (AMD EPYC).", "Our DFT code, r²SCAN single point (24 atoms, 32 k-points): 29 s on 4 vCPUs (AMD EPYC).", "Our DFT code, r²SCAN single point (24 atoms, 120 k-points): 26 s on 16 vCPUs (AMD EPYC).", "Our DFT code, HSE06 single point with band energies (24 atoms, 48 k-points, bands at 6 k-points): 5.8 min on 32 vCPUs (AMD EPYC).", "Our DFT code, r²SCAN single point with band energies (24 atoms, 60 k-points, bands at 4 k-points): 18 s on 16 vCPUs (AMD EPYC).", "Our DFT code, r²SCAN DFPT Γ-point phonons, permittivity and Born charges with their ground state (24 atoms, 75 k-points, further k-points of its own for the field's response): 4.3 min on 16 vCPUs (AMD EPYC).", "pydefect, finite-size charge corrections, 19 runs: 2 to 3 s each on 4 vCPUs, summing to 47 s.", "Our DFT code, DD-RSH-CAM single point of a supercell, 3 runs (72 atoms, 1 k-point): from 3.1 min to 16 min (spin-polarised) on 4 vCPUs (Intel Xeon), summing to 34 min.", "Its runs, timed or not, include those on the perfect crystal, and the semilocal search for the defect's structures."]}}